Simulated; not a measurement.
{"formula": "Hf2Cu", "space_group": "I4/mmm", "property": "relaxed structure and ground state", "method": {"name": "B3LYP", "program": "dft", "in_general": "The crystal is relaxed with density functional theory in a plane-wave PAW code, using B3LYP, a hybrid functional that was fitted to molecules, with a fifth of exact exchange, with spin. DFT starts from a learned potential's guess (PET-MAD or PET-OMat) where that lies near the starting structure, and from the starting structure too where the guess goes far. A few collinear magnetic orders are tried wherever a moment survives, and the relaxation keeps the starting symmetry unless such an order lowers it. All this is at 0 K, for perfectly ordered crystals, without zero-point energy, spin–orbit coupling, a Hubbard U or long-range dispersion forces. Here r²SCAN relaxes each crystal first and searches its magnetic orders. B3LYP then relaxes it again on a coarser k-mesh, and its energy is corrected to the usual mesh by the change that r²SCAN shows between the two. In HSE06, where we tested it, that leaves an error of about 2 meV per atom in an insulator, and up to 20 in a metal. Where both functionals give a crystal no moments and a gap of over 0.15 eV, and r²SCAN shows that the coarser mesh displaces its structure, that is corrected in the same way."}, "notes": ["B3LYP began from r²SCAN's result, and ran on a coarser k-mesh. Its energy is corrected to the usual mesh by the change that r²SCAN shows between the two, which in a metal leaves it uncertain by 5 to 20 meV per atom."], "structure": {"cell": {"a": 3.196, "c": 11.412}, "sites": [["Hf", "4e", 0, 0, 0.3409], ["Cu", "2a", 0, 0, 0]], "relaxed_in": "B3LYP", "starting_structure": "a measured one from the Crystallography Open Database", "before_relaxation": {"space_group": "I4/mmm", "cell": {"a": 3.17, "c": 11.133}, "sites": [["Hf", "4e", 0, 0, 0.34], ["Cu", "2a", 0, 0, 0]]}}, "values": {"volume_Å3_per_atom": 19.43, "density_g_per_cm3": 11.98, "formation_energy_eV_per_atom": -0.163, "band_gap_eV": 0.0, "magnetic_order": "none"}, "measured": ["Measured at an unlisted temperature: a = 3.170 Å and c = 11.133 Å (Transactions of the Metallurgical Society of AIME 224, 195, 1962; COD 1524980). The relaxed volume is 4.2% larger. In the measured cell, the relaxed fractional coordinates put every atom within 0.01 Å of its measured place."], "notes_on_the_results": {"notes": ["Relaxed Hf₂Cu: space group I4/mmm, 3 atoms in the primitive cell, 19.43 Å³ per atom, 11.98 g/cm³", "Neighbours: Hf has 4 Cu at 2.90 Å and 9 Hf (4 at 3.07, 4 at 3.20 and 1 at 3.63 Å). Cu has 8 Hf at 2.90 Å and 4 Cu at 3.20 Å [cuboctahedron].", "Formation energy: −0.163 eV per atom, from hcp Hf (space group P6_3/mmc) and fcc Cu (space group Fm-3m).", "Magnetism: no moments. No lower state with moments came from a search in r²SCAN.", "r²SCAN had relaxed the crystal to 18.53 Å³ per atom.", "Band gap (B3LYP): none, so it is a metal."]}, "run_times": {"this_calculation": ["r²SCAN single point, 6 runs (3 atoms): from 3 s (576 k-points, light settings) to 12 s (3,888 k-points) on 4 vCPUs, summing to 49 s.", "r²SCAN relaxation (3 atoms, 800 k-points, 6 steps): 18 s on 4 vCPUs (AMD EPYC).", "r²SCAN relaxation (3 atoms, 3,888 k-points, 5 steps): 20 s on 16 vCPUs (AMD EPYC).", "B3LYP relaxation (3 atoms, 512 k-points, 6 steps): 4.0 h on 16 vCPUs (AMD EPYC).", "Together these used 65 vCPU-hours."]}}